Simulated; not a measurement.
{"formula": "TaMo4S10", "space_group": "P1", "property": "relaxed structure and formation energy", "method": {"name": "r²SCAN+rVV10", "program": "dft", "known_error": "On layered crystals in our tests, it missed measured formation enthalpies by 0.08 eV per atom and volumes by 1.9% on average. Its competing phases and elements may have used any of our builds. Put on one zero, their energies agreed within 0.13 meV per atom in nine of ten, but about one magnetic run in fifty ended in another state."}, "notes": ["A learned potential took the relaxation's first steps, and DFT finished it. No distortion of lower symmetry was looked for, except any that an order of spins or orbitals brings, so the crystal may be unstable against one.", "The values with spin–orbit coupling rest on a further run, with no atom moved. All the others leave it out.", "The hull is built from a list of measured and predicted phases of these elements, in the same method. Most of those were relaxed by a learned potential and then loosely by DFT, which in a few left the potential's cell as it was.", "In our tests the cohesive energies of 22 transition metals missed by 0.4 eV per atom on average, and a compound carries its elements' errors in proportion.", "The states at the Fermi level are averaged over about 0.1 eV.", "A label such as Mo1 counts that element's sites, in the structure's order.", "The formation energy is relative to bcc Ta, bcc Mo and orthorhombic S₈.", "Our list of phases has no other structure of this formula, so none was compared."], "structure": {"cell": {"a": 5.572, "b": 6.331, "c": 8.512, "alpha": 73.29, "beta": 70.9, "gamma": 81.59}, "sites": [["Ta", "1a", 0, 0, 0], ["Mo", "1a", 0.205, 0.9998, 0.5972], ["Mo", "1a", 0.4001, 0, 0.2022], ["Mo", "1a", 0.602, 0.9999, 0.7978], ["Mo", "1a", 0.8022, 0.9999, 0.4028], ["S", "1a", 0.0513, 0.2552, 0.1527], ["S", "1a", 0.0853, 0.7444, 0.2548], ["S", "1a", 0.2549, 0.2552, 0.7453], ["S", "1a", 0.2887, 0.7444, 0.8472], ["S", "1a", 0.454, 0.2531, 0.3489], ["S", "1a", 0.4879, 0.7464, 0.4499], ["S", "1a", 0.6456, 0.255, 0.949], ["S", "1a", 0.6792, 0.7444, 0.051], ["S", "1a", 0.8534, 0.253, 0.5501], ["S", "1a", 0.887, 0.7463, 0.6513]], "relaxed_in": "r²SCAN+rVV10", "before_relaxation": {"source": "a calculated one from the Materials Project", "space_group": "P1", "cell": {"a": 5.592, "b": 6.539, "c": 8.544, "alpha": 73.81, "beta": 70.9, "gamma": 81.87}, "sites": [["Ta", "1a", 0, 0, 0], ["Mo", "1a", 0.2053, 0.9999, 0.5971], ["Mo", "1a", 0.4, 0, 0.2025], ["Mo", "1a", 0.6023, 0.9999, 0.7976], ["Mo", "1a", 0.8024, 0.9999, 0.403], ["S", "1a", 0.0521, 0.246, 0.1551], ["S", "1a", 0.0846, 0.754, 0.2532], ["S", "1a", 0.2562, 0.246, 0.7468], ["S", "1a", 0.2885, 0.7538, 0.845], ["S", "1a", 0.455, 0.2441, 0.3508], ["S", "1a", 0.4872, 0.7558, 0.448], ["S", "1a", 0.646, 0.2458, 0.9509], ["S", "1a", 0.6782, 0.7539, 0.049], ["S", "1a", 0.8543, 0.244, 0.552], ["S", "1a", 0.8864, 0.7557, 0.6494]]}}, "values": {"formation_energy_eV_per_atom": -1.035, "energy_above_hull_meV_per_atom": 1, "cohesive_energy_eV_per_atom": 5.24, "band_gap_eV": 0.0, "states_at_fermi_level_per_eV_per_atom": 0.23, "unenhanced_sommerfeld_coefficient_mJ_per_K2_per_mol_of_atoms": 0.54, "density_g_per_cm3": 5.42, "volume_Å3_per_atom": 18.09, "magnetic_order": "none", "formation_energy_with_spin_orbit_eV_per_atom": -1.032, "band_gap_with_spin_orbit_eV": 0.0, "states_at_fermi_level_with_spin_orbit_per_eV_per_atom": 0.21, "dimensions_of_bonding": 2, "is_polar": true, "nearest_neighbours_Å": {"Mo–S": 2.4, "Ta–S": 2.43}, "neighbours": {"Ta": "6 S (1 at 2.43, 4 at 2.44 and 1 at 2.45 Å) and 6 Mo (2 at 3.22, 2 at 3.23 and 2 at 3.24 Å) [TaS₆ trigonal prism]", "Mo1 and Mo4": "6 S at 2.40 to 2.41 Å, 5 Mo at 3.18 to 3.23 Å and 1 Ta at 3.24 Å [MoS₆ trigonal prism]", "Mo2 and Mo3": "6 S at 2.40 to 2.42 Å, 4 Mo at 3.18 to 3.25 Å and 2 Ta at 3.22 to 3.23 Å [MoS₆ trigonal prism]", "S1, S2, S3, S4, S7 and S8": "2 Mo at 2.41 to 2.42 Å and 1 Ta at 2.43 to 2.45 Å", "S5, S6, S9 and S10": "3 Mo at 2.40 to 2.41 Å"}, "lowest_mixture_of_other_formulas": [{"formula": "MoS2", "space_group": "P6_3/mmc", "share_of_atoms": 0.75, "formation_energy_eV_per_atom": -0.991, "structure_is_from": "the Materials Project"}, {"formula": "Ta4MoS10", "space_group": "Cm", "share_of_atoms": 0.25, "formation_energy_eV_per_atom": -1.167, "structure_is_from": "the Materials Project"}], "energy_above_that_mixture_meV_per_atom": 1}, "notes_on_the_results": {"notes": ["Through its 6 S, Ta shares edges with 6 Mo. Through their 6 S, Mo1 and Mo4 each share edges with 1 Ta and 5 Mo. Through their 6 S, Mo2 and Mo3 each share edges with 2 Ta and 4 Mo.", "The strongest bonds, judged by their lengths, form layers, and the shortest contact between those is S–S at 3.48 Å.", "No lower state came from starting with parallel spins.", "Its Fermi level lies about 0.9 eV below a gap of about 0.7 eV, with 1 hole between them for every 15 atoms."]}, "run_times": {"relaxation_and_ground_state": ["The learned potential PET-MAD, first guess at the structure, which DFT may not use (15 atoms): 19 s on 4 vCPUs (AMD EPYC).", "r²SCAN+rVV10 single point, 4 runs (15 atoms): from 9 s (140 k-points, light settings) to 20 s (140 k-points, spin-polarised, light settings) on 16 vCPUs (AMD EPYC), summing to 58 s.", "r²SCAN+rVV10 relaxation, 3 runs (15 atoms): from 31 s (140 k-points, 8 steps) to 51 s (384 k-points, 4 steps) on 16 vCPUs (AMD EPYC), summing to 1.9 min.", "r²SCAN+rVV10 single point with band energies (15 atoms, 196 k-points, bands at 454 k-points): 37 s on 16 vCPUs (AMD EPYC).", "r²SCAN+rVV10 single point with density of states (15 atoms, 72 k-points, 576-point k-mesh for the density of states): 21 s on 16 vCPUs (AMD EPYC).", "r²SCAN+rVV10+SOC single point with density of states (15 atoms, 72 k-points, 576-point k-mesh for the density of states): 91 s on 16 vCPUs (AMD EPYC).", "Together these used 87 vCPU-minutes."]}}